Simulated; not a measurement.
{"formula": "CaY3Co", "space_group": "Pm-3m", "property": "Bader charges", "method": {"name": "r²SCAN, with Bader's analysis of the density", "program": "our DFT code", "known_error": "In our tests on over 100 crystals, our DFT code's and VASP's mean charges of an element differed by 0.01 e in the median, and by about 0.3 e at most, in perchlorates, where our DFT code's match a calculation with all the electrons."}, "notes": ["A Bader charge is not an oxidation state: in a salt it's usually smaller, and in an alloy it also counts how the atoms share the space.", "Our own script averages the atoms' charges, and gives any maximum of the density on a bond between two like atoms of a non-metal or metalloid to those atoms.", "Electrons between the atoms, as in an electride, count as an atom's unless the density has a maximum there.", "The remaining notes are on the crystal's structure and ground state.", "r²SCAN puts the magnetic metals Cr, Fe and Co too low in energy beside many of their compounds, so one that has been made can seem unstable, most of all where that element is among its competing phases.", "r²SCAN can give a metal moments that are too large, or that the real one lacks, and can choose the wrong order."], "structure": {"cell": {"a": 5.358}, "sites": [["Ca", "1a", 0, 0, 0], ["Y", "3c", 0, 0.5, 0.5], ["Co", "1b", 0.5, 0.5, 0.5]], "relaxed_in": "r²SCAN", "starting_structure": "a calculated one from the Alexandria database"}, "values": {"mean_charges_e": {"Ca": 1.04, "Y": 0.77, "Co": -3.37}, "mean_basin_volumes_Å3": {"Ca": 20.7, "Y": 29.2, "Co": 45.4}}, "ground_state": {"method": "r²SCAN", "program": "our DFT code", "energy_above_hull_meV_per_atom": 77, "magnetic_order": "antiferromagnetic"}, "run_times": {"this_property": ["Our DFT code, r²SCAN single point with Bader charges, 2 runs (10 atoms, 432 k-points, spin-polarised): 27 to 31 s each on 16 vCPUs (AMD EPYC)."]}}